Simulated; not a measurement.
{"formula": "Sr2InF7", "space_group": "P2_1/c", "property": "electric field gradients and quadrupole couplings", "method": {"name": "r²SCAN", "program": "dft", "known_error": "In our tests on 74 crystals, 83 quadrupole couplings of various elements lay typically 10% from the measured ones, and within 25% four times in five, though small ones can be far off."}, "notes": ["The gradients are for atoms at rest. Vzz is the tensor's principal value of largest size. A coupling is the size of eQVzz/h, for the isotope's tabulated quadrupole moment Q (Stone, IAEA, INDC(NDS)-0833, 2021). A site's number counts its element's sites in the structure's order.", "Spin–orbit coupling is left out, which can move the gradients at and beside In. In our tests it moved some heavy elements' by next to nothing, and Bi's in Bi₂Se₃ by over half.", "The remaining notes are on the crystal's structure and ground state.", "The gap of a halide in r²SCAN is typically 25 to 35% too narrow, by our tests."], "caution": "Some of these results are doubtful; see the notes after them.", "structure": {"cell": {"a": 5.46, "b": 12.288, "c": 8.302, "beta": 90.65}, "sites": [["Sr", "4e", 0.2366, 0.0622, 0.3244], ["Sr", "4e", 0.2359, 0.7211, 0.4457], ["In", "4e", 0.2795, 0.1251, 0.7874], ["F", "4e", 0.0126, 0.2448, 0.3065], ["F", "4e", 0.0139, 0.1043, 0.5899], ["F", "4e", 0.2003, 0.5419, 0.2879], ["F", "4e", 0.2079, 0.1414, 0.0348], ["F", "4e", 0.368, 0.5729, 0.6256], ["F", "4e", 0.4941, 0.1042, 0.5745], ["F", "4e", 0.4947, 0.229, 0.2981]], "relaxed_in": "r²SCAN", "starting_structure": "a measured one from the Crystallography Open Database"}, "values": {"sites": {"Sr1": {"Vzz_1e21_V_per_m2": 3.34, "asymmetry": 0.98, "isotope": "87Sr", "quadrupole_coupling_size_MHz": 24.6, "highest_NQR_line_MHz": 3.77}, "Sr2": {"Vzz_1e21_V_per_m2": -3.87, "asymmetry": 0.64, "isotope": "87Sr", "quadrupole_coupling_size_MHz": 28.6, "highest_NQR_line_MHz": 4.6}, "In": {"Vzz_1e21_V_per_m2": -3.8, "asymmetry": 0.32, "Vzz_axis": "at 45° to its shortest bond (to F)", "isotope": "115In", "quadrupole_coupling_size_MHz": 71.0, "highest_NQR_line_MHz": 11.7}, "F1": {"Vzz_1e21_V_per_m2": 5.53, "asymmetry": 0.22}, "F2": {"Vzz_1e21_V_per_m2": 5.36, "asymmetry": 0.23}, "F3": {"Vzz_1e21_V_per_m2": 7.34, "asymmetry": 0.35}, "F4": {"Vzz_1e21_V_per_m2": 7.4, "asymmetry": 0.4}, "F5": {"Vzz_1e21_V_per_m2": 6.24, "asymmetry": 0.68}, "F6": {"Vzz_1e21_V_per_m2": 5.3, "asymmetry": 0.33}, "F7": {"Vzz_1e21_V_per_m2": 5.23, "asymmetry": 0.28}}}, "ground_state": {"method": "r²SCAN", "program": "dft", "energy_above_hull_meV_per_atom": 0, "magnetic_order": "none"}, "notes_on_the_results": {"notes": ["By Löwdin's projections, In's p orbital along the axis of Vzz holds 0.35 electrons, and the two across it 0.33 each on average. These counts move charge from anions to cations, so they compare only between sites with like neighbours, and to about 0.03 electron. In our tests an imbalance of under 0.2 electron followed the gradient poorly.", "Where the asymmetry is near 1, Vzz's sign and axis say little."]}, "run_times": {"this_property": ["r²SCAN single point with electric field gradients (40 atoms, 84 k-points): 16 s on 16 vCPUs (AMD EPYC).", "r²SCAN single point (40 atoms, 84 k-points): 27 s on 16 vCPUs (AMD EPYC).", "Together these used 11 vCPU-minutes."]}}